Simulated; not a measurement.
{"formula": "Ba2Zn2As3", "space_group": "C2/m", "property": "electric field gradients and quadrupole couplings", "method": {"name": "r²SCAN+rVV10", "program": "dft", "known_error": "In our tests on 74 crystals, 83 quadrupole couplings of various elements lay typically 10% from the measured ones, and within 25% four times in five, though small ones can be far off."}, "notes": ["The gradients are for atoms at rest. Vzz is the tensor's principal value of largest size. A coupling is the size of eQVzz/h, for the isotope's tabulated quadrupole moment Q (Stone, IAEA, INDC(NDS)-0833, 2021). A site's number counts its element's sites in the structure's order."], "caution": "Some of these results are doubtful; see the notes after them.", "structure": {"cell": {"a": 16.971, "b": 4.372, "c": 12.284, "beta": 126.45}, "sites": [["Ba", "4i", 0.108, 0, 0.4484], ["Ba", "4i", 0.2336, 0, 0.8371], ["Zn", "4i", 0.0837, 0, 0.1402], ["Zn", "4i", 0.4633, 0, 0.1865], ["As", "4i", 0.1016, 0, 0.9486], ["As", "4i", 0.3586, 0, 0.721], ["As", "4i", 0.4305, 0, 0.3773]], "relaxed_in": "r²SCAN+rVV10", "starting_structure": "a calculated one, made by putting other elements into a structure from the Materials Project or the Crystallography Open Database and relaxing it with the learned potential PET-OMat"}, "values": {"sites": {"Ba1": {"Vzz_1e21_V_per_m2": 4.67, "asymmetry": 0.61, "isotope": "137Ba", "quadrupole_coupling_size_MHz": 26.6, "highest_NQR_line_MHz": 14.1}, "Ba2": {"Vzz_1e21_V_per_m2": -6.76, "asymmetry": 0.25, "isotope": "137Ba", "quadrupole_coupling_size_MHz": 38.6, "highest_NQR_line_MHz": 19.5}, "Zn1": {"Vzz_1e21_V_per_m2": 2.25, "asymmetry": 0.63, "isotope": "67Zn", "quadrupole_coupling_size_MHz": 6.65, "highest_NQR_line_MHz": 1.87}, "Zn2": {"Vzz_1e21_V_per_m2": 2.84, "asymmetry": 0.46, "isotope": "67Zn", "quadrupole_coupling_size_MHz": 8.38, "highest_NQR_line_MHz": 2.42}, "As1": {"Vzz_1e21_V_per_m2": -5.57, "asymmetry": 0.22, "Vzz_axis": "at 81° to its shortest bond (to Zn)", "isotope": "75As", "quadrupole_coupling_size_MHz": 41.9, "highest_NQR_line_MHz": 21.1}, "As2": {"Vzz_1e21_V_per_m2": -6.5, "asymmetry": 0.93, "Vzz_axis": "along c", "isotope": "75As", "quadrupole_coupling_size_MHz": 48.9, "highest_NQR_line_MHz": 27.7}, "As3": {"Vzz_1e21_V_per_m2": 28.5, "asymmetry": 0.63, "Vzz_axis": "towards a neighbouring As", "isotope": "75As", "quadrupole_coupling_size_MHz": 215, "highest_NQR_line_MHz": 114}}}, "ground_state": {"method": "r²SCAN+rVV10", "program": "dft", "energy_above_hull_meV_per_atom": 22, "magnetic_order": "none"}, "notes_on_the_results": {"notes": ["By Löwdin's projections, As1's p orbital along the axis of Vzz holds 1.49 electrons, and the two across it 1.44 each on average; As2's p orbital along the axis of Vzz holds 1.46 electrons, and the two across it 1.43 each on average; As3's p orbital along the axis of Vzz holds 0.98 electrons, and the two across it 1.43 each on average. These counts move charge from anions to cations, so they compare only between sites with like neighbours, and to about 0.03 electron. In our tests such counts followed large changes of a gradient, but not always those of about 10%.", "Where the asymmetry is near 1, Vzz's sign and axis say little.", "The remaining notes are on the crystal's structure and ground state.", "In r²SCAN+rVV10, a gap as narrow as this crystal's is often half the real one, or less."]}, "run_times": {"this_property": ["r²SCAN+rVV10 single point with electric field gradients (14 atoms, 120 k-points): 13 s on 16 vCPUs (AMD EPYC).", "r²SCAN+rVV10 single point (14 atoms, 120 k-points): 25 s on 16 vCPUs (AMD EPYC).", "Together these used 10 vCPU-minutes."]}}